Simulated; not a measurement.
{"formula": "Cu2HgGeS4", "space_group": "Pmn2_1", "property": "Seebeck coefficient against doping and temperature", "of": {"carriers": "holes"}, "method": {"name": "Boltzmann equation at a constant relaxation time, on r²SCAN's bands with spin–orbit coupling", "program": "The DFT code and BoltzTraP2 26.3.1", "known_error": "In our tests on 18 doped crystals with gaps under 1 eV in r²SCAN, it missed 76 measured coefficients by 24 μV/K in the median, and nine in ten by under 100."}, "notes": ["BoltzTraP2 interpolated the bands from 120 k-points that symmetry leaves distinct, and misses further points near the edges by about 2 meV.", "The undoped values hang on the gap, and the coefficient above all on the assumption that electrons and holes have the same relaxation time. At 300 K they hold only for a perfect crystal, since a real one's defects can outnumber so few carriers.", "Each mass is that of one parabolic band with as many holes and the same conductivity or Seebeck coefficient. Those are of the holes alone, and count the undoped crystal's own among them.", "The values without an axis are for grains of all orientations side by side.", "While one sign of carrier conducts, the coefficient depends on how the relaxation time changes with energy, and not on its length. The second set of values has scattering in proportion to the density of states, which in doped crystals missed measurements by more, nearly always falling short, and sometimes had the wrong sign.", "Doping only moves the Fermi level in the static crystal's bands, which is crude at 10²¹ per cm³. Phonon drag and polarons are left out, and whether the crystal can be so doped or so heated isn't calculated.", "The remaining notes are on the crystal's structure and ground state.", "The ground state's two gaps alone don't show whether spin–orbit coupling has inverted the bands.", "r²SCAN puts Cu's and Ag's filled d levels too high, so such a compound's gap is typically 0.6 to 1.1 eV too narrow, and can close."], "caution": "Some of these results are doubtful; see the notes after them.", "values": {"net_doping_per_cm3": [1e+18, 1e+19, 1e+20, 1e+21], "seebeck_coefficient_microvolt_per_K": {"300 K": [533, 341, 180, 74], "600 K": [-103, 427, 285, 126], "900 K": [-157, 24, 327, 164]}, "seebeck_coefficient_with_scattering_by_density_of_states_microvolt_per_K": {"300 K": [395, 228, 92, 39], "600 K": [-316, -250, 160, 66], "900 K": [-179, -234, -138, 83]}, "seebeck_coefficient_by_axis_microvolt_per_K": {"a": {"300 K": [508, 317, 165, 75], "600 K": [-32, 430, 278, 127], "900 K": [-132, 80, 328, 164]}, "b": {"300 K": [562, 368, 190, 61], "600 K": [-140, 413, 277, 111], "900 K": [-173, -21, 310, 152]}, "c": {"300 K": [564, 371, 197, 82], "600 K": [-148, 434, 304, 135], "900 K": [-169, -3, 337, 173]}}, "conductivity_over_relaxation_time_1e18_per_ohm_m_s": {"300 K": [0.024, 0.23, 2.1, 19], "600 K": [0.095, 0.21, 1.9, 17], "900 K": [0.72, 0.5, 1.8, 16]}, "conductivity_over_relaxation_time_by_axis_1e18_per_ohm_m_s": {"a": {"300 K": [0.038, 0.37, 2.9, 24], "600 K": [0.11, 0.28, 2.6, 23], "900 K": [0.75, 0.58, 2.3, 21]}, "b": {"300 K": [0.016, 0.16, 1.6, 13], "600 K": [0.082, 0.16, 1.4, 12], "900 K": [0.62, 0.41, 1.3, 10]}, "c": {"300 K": [0.016, 0.16, 1.7, 18], "600 K": [0.099, 0.18, 1.7, 17], "900 K": [0.78, 0.52, 1.7, 16]}}, "undoped_seebeck_coefficient_microvolt_per_K": {"300 K": -485, "600 K": -244, "900 K": -168}, "undoped_seebeck_coefficient_with_scattering_by_density_of_states_microvolt_per_K": {"300 K": -561, "600 K": -266, "900 K": -172}, "undoped_seebeck_coefficient_by_axis_microvolt_per_K": {"a": {"300 K": -407, "600 K": -212, "900 K": -147}, "b": {"300 K": -517, "600 K": -257, "900 K": -180}, "c": {"300 K": -534, "600 K": -262, "900 K": -178}}, "undoped_conductivity_over_relaxation_time_1e18_per_ohm_m_s": {"300 K": 0.0017, "600 K": 0.14, "900 K": 0.77}, "undoped_conductivity_over_relaxation_time_by_axis_1e18_per_ohm_m_s": {"a": {"300 K": 0.0018, "600 K": 0.15, "900 K": 0.8}, "b": {"300 K": 0.0016, "600 K": 0.13, "900 K": 0.67}, "c": {"300 K": 0.0018, "600 K": 0.16, "900 K": 0.84}}, "undoped_carriers_of_each_sign_per_cm3": {"300 K": 6500000000000000.0, "600 K": 6.8e+17, "900 K": 4.4e+18}, "fermi_level_below_the_valence_band_top_eV": {"300 K": [-0.09, -0.03, 0.05, 0.19], "600 K": [-0.24, -0.13, -0.01, 0.17], "900 K": [-0.32, -0.26, -0.08, 0.13]}, "conductivity_mass_in_electron_masses": {"300 K": [1.2, 1.2, 1.4, 1.5], "600 K": [1.4, 1.4, 1.5, 1.6], "900 K": [1.6, 1.6, 1.6, 1.8]}, "seebeck_mass_in_electron_masses": {"300 K": [1.4, 1.4, 1.7, 2.5], "600 K": [2.0, 2.0, 2.1, 2.4], "900 K": [2.2, 2.2, 2.2, 2.3]}, "highest_power_factor_over_relaxation_time_1e10_W_per_m_K2_s": {"300 K": 10, "600 K": 28, "900 K": 42}, "doping_at_that_power_factor_per_cm3": {"300 K": 8e+20, "600 K": 9e+20, "900 K": 1e+21}, "seebeck_coefficient_at_that_power_factor_microvolt_per_K": {"300 K": 83, "600 K": 136, "900 K": 164}, "with_a_coefficient_of_at_least_100_microvolt_per_K": {"highest_power_factor_over_relaxation_time_1e10_W_per_m_K2_s": {"300 K": 9.9}, "doping_at_that_power_factor_per_cm3": {"300 K": 5e+20}, "seebeck_coefficient_at_that_power_factor_microvolt_per_K": {"300 K": 101}}, "gap_of_these_bands_eV": 0.34}, "structure": {"cell": {"a": 7.704, "b": 6.544, "c": 6.316}, "sites": [["Cu", "4b", 0.2495, 0.1698, 0], ["Hg", "2a", 0, 0.3448, 0.4947], ["Ge", "2a", 0, 0.6776, 0.0033], ["S", "2a", 0, 0.3432, 0.091], ["S", "2a", 0, 0.7088, 0.6479], ["S", "4b", 0.2297, 0.8446, 0.1382]], "relaxed_in": "r²SCAN", "starting_structure": "a calculated one from the Materials Project"}, "ground_state": {"method": "r²SCAN", "program": "dft", "energy_above_hull_meV_per_atom": 1, "magnetic_order": "none"}, "notes_on_the_results": {"notes": ["The undoped crystal's own electrons and holes change the coefficient by 10 μV/K or more up to 10¹⁹ per cm³ at 600 K and up to 10²⁰ at 900 K, and the second set's often at heavier doping and lower temperature too. Those values, of which some even have their sign reversed, hang on the gap, and on giving electrons and holes the same relaxation time. r²SCAN usually makes a gap too narrow. HSE06 gives these bands a gap of 1.18 eV.", "The bands have a gap of 0.34 eV, against a gap of 0.36 eV without spin–orbit coupling.", "Within 0.3 eV of their top, the valence bands have maxima at Γ (one valley), at Γ (one valley, 0.06 eV lower) and at Γ (one valley, 0.14 eV lower).", "The highest power factor is sought among the dopings of 10¹⁷ to 10²¹ per cm³ that give the coefficient the carriers' own sign, and leave the Fermi level within 0.5 eV of the gap. At 900 K it is still rising at one of those limits. At 300 K its coefficient is under 100 μV/K in size, so the carriers' own conduction of heat would leave a poor thermoelectric."]}, "run_times": {"this_property": ["r²SCAN+SOC single point with band energies, 4 runs (16 atoms, 72 k-points): from 36 s (bands at 9 k-points) to 96 s (bands at 78 k-points) on 16 vCPUs (AMD EPYC), summing to 3.9 min.", "BoltzTraP2, band interpolation and Boltzmann transport (16 atoms, 20 bands, 120 irreducible k-points): 8 s on 4 vCPUs (Intel Xeon).", "BoltzTraP2, band interpolation and search for valleys (16 atoms, 20 bands, 120 irreducible k-points): 6 s on 4 vCPUs (Intel Xeon).", "Together these used 63 vCPU-minutes."]}}